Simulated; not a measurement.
{"subject": "A step of wet etching: the Ga–O bond of Ga(OH)₂(H₂O)–OGa(OH)₂(H₂O), attacked in water by F⁻, with 3 further water molecules", "context": "The cluster is a free molecule that stands for one site of Ga₂O₃, with no lattice to hold it. A metal starts with at most four neighbours here, fewer than it has in many solids, and so may react far more easily than its film. Its levels include its uptake of water, which is taken to be fast, so they aren't like for like with a nonmetal's. It can take up only the case's own few waters, which it shares with any second metal, so it may still have too few. The etchant is met in ammonium fluoride and buffered HF. Clusters and etchants are crossed systematically, so this needn't be a workable etch, and one step's rate isn't a film's etch rate.", "cluster_smiles": "[OH][Ga]([OH])(<-[OH2])[O:2][Ga:1]([OH])([OH])<-[OH2]", "etchant_smiles": "[F-:3]", "numbered_atoms": "1 is the centre, 2 leaves it, and 3 or an atom like it attacks. Protons on N, O, S and halogens are free to move, so the names are of the starting forms.", "total_charge": -1, "method": {"search": "A learned potential (OrbMol-v2), with a correction for the solvent that we fitted to DFT, searched at random for the complexes, intermediates and saddles, with protons passing directly or by way of the other molecules. It kept only paths on which the named etchant breaks the named bond, though a water may bind the centre too, and which leave the cluster's other bonds whole. So an attack by another of the molecules, on another bond or on a capping group may be faster. It also left out structures with a further bridge to a metal, which can be much lower. Most of that search ran on a quicker network that we taught to copy the potential, which then refined the lowest. A second search tried more of the waters on each metal, and other ways of sharing them and their protons, at the minima and saddles of the likelier paths, and a third did so again at those that then seemed to decide the barrier. DFT converged those that seemed clearly lower, and ωB97M-V chose among them. B3LYP-D4 binds each of a metal's ligands about 10 kJ/mol more weakly than ωB97M-V. That, and its liking for H₃O⁺, were then allowed for in choosing those forms, the paths and the side wells. All structures are closed shells, so no path by way of radicals, or of the solid's own electrons and holes, was searched.", "structures_and_vibrations": "B3LYP-D4 in PySCF, in a C-PCM continuum of water with SMD's radii (but at least 2 Å for metals), then converged the lowest candidates, followed each saddle downhill to both its ends by relaxations in short steps, and gave the vibrations, by differences of its forces. Its basis is def2-SVP on H to F, and def2-TZVP on heavier atoms without the main groups' f functions, with diffuse functions on N, chalcogens and halogens. Every structure, vibration and energy here is from DFT or beyond. ", "energies": "Final energies are single points by PySCF, in the def2-TZVPD basis with density fitting, in SMD's continuum of water at 25 °C, with SMD18's radii for Br and I and at least 2 Å for each metal. Elements past Kr have def2's scalar-relativistic core potentials, and there is no other relativity, no spin–orbit coupling and no counterpoise correction. The second continuum is C-PCM, with 1.2 times the van der Waals radii (1.32 Å for H, and at least 2.4 Å for metals) and no surface tensions. The values in a vacuum are on the same structures. There most ions with two or more negative charges don't bind their last electrons, which only the basis holds in. CCSD(T) is a composite estimate of its basis limit in a vacuum, with ωB97M-V's solvation energy added: Hartree–Fock in quadruple zeta, MP2's correlation extrapolated from triple and quadruple zeta (both by PySCF), and Psi4's DLPNO-CCSD(T) less its local MP2 in triple zeta, with its normal cut-offs, but for a tight one on pairs and looser ones on triples. The bases are jun-cc-pV(n+d)Z for H, B to F and Al to Cl, cc-pwCVnZ for the d block, and aug-cc-pwCVnZ less its highest diffuse shell for the heavier p block, with core potentials from Cu on. The d block's outer cores and the heavier p block's d shells are correlated, and other cores are frozen. On 14 small reactions of ours, the local approximation was 0.014 eV (0.6% of their mean size) from canonical CCSD(T) on average, and at most 0.04 eV (3%), and bound every complex a little too weakly.", "charges_and_bond_orders": "Charges, Wiberg's bond orders (both in intrinsic atomic orbitals) and frontier levels are ωB97M-V's in SMD. Atoms are numbered by their lines in that point's own structure, and angles are in degrees.", "free_energies": "A free energy adds to each method's energy the zero-point and thermal terms of a rigid rotor and harmonic oscillator, with Grimme's free-rotor entropy for soft modes, at 1 mol/L. Each state is the lowest arrangement that was found for it, with no symmetry number or entropy of conformers, so values are for one bond. Changes of conformer and of hydrogen bonds, the moves of protons away from an intermediate's centre or within the reactants' and products' complexes, and a metal's uptake of water are all taken to be fast.", "barriers_and_rates": "The barrier is the largest rise in free energy along the path, from the separate reactants, their complex, or any intermediate that is reached before that rise's top. B3LYP-D4, with estimated thermal terms, judges which minima off the path are so reached. But where such a minimum seemed deep enough to raise the barrier, and its way in lay within about 30 kJ/mol of that top, ωB97M-V at 25 °C settles it for all methods. Every method's barrier is along the path that is lowest by ωB97M-V, which needn't be its own lowest. Rates are Eyring's, with no tunnelling or recrossing. The continuum is that of pure water at 25 °C at every temperature, which is a rough stand-in for a hot or concentrated bath, and its own entropy is counted in the energy. Bringing molecules together costs a gas's entropy here, so a barrier from the separate reactants probably grows too fast with temperature, by roughly 15 kJ/mol in 100 K, and these rates give no reliable activation energy."}, "known_errors": "These calculations missed their check against measurements, in every method. On 31 measured rates of molecules in water, ωB97M-V's barriers are 13 kJ/mol (17%) off on average, which is over a hundredfold in rate. It orders 49 of 53 clearly different pairs of molecules' rates rightly, but its differences are about as far off as the measured ones are large. Against 19 etch rates of Si, Ge and their compounds, each taken as one site's barrier, it's 27 kJ/mol (30%) off, and orders only 16 of 21 clear pairs rightly, so it doesn't predict selectivities. Its 22 activation energies are 30 kJ/mol (51%) too low on average. No molecule tested an oxidation, fluoride's attack on Si, or any bond of Si or Ge but Si–O, and nothing tested HfO₂, ZrO₂, a low-k film or any III–V compound but AlN. For metals, ωB97M-V's barriers are 15 kJ/mol (29%) too low on average for eight exchanges on dissolved Al and Ga. Against nine etch rates of metals' oxides they are 44 (54%) too low, and order only 8 of 14 clear pairs rightly. In our own tests, three new searches in place of the one, with an earlier and less thorough way of following them up, moved 102 barriers by 4 kJ/mol (6%) on average, 13 of them by over 10, and by at most 26. Converging and vibrating the structures again in a triple-zeta basis on every atom moved 21 smaller cases' barriers by 1.2 kJ/mol (1.4%) on average, and by at most 4. The forces leave out the grid's response. Adding it, on a finer grid, moved 34 structures' free energies by 0.3 kJ/mol on average (0.4% of a typical barrier), and by at most 3.", "separate_reactants": {"about": "The zero of every level is the cluster alone at 1 mol/L, and the etchant together with its waters at 1 mol/L, each in the continuum. The cluster's form has OH(Ga) and OH(Ga)(Ga) in place of the named form's O(Ga)(Ga) and OH₂(Ga), since none was found that is clearly lower by ωB97M-V. Its metal has taken up no more water there, so the other levels include any that it then binds.", "cluster": {"centre": "Ga6", "centre's_charge": 1.41, "centre's_neighbours": [{"atoms": "Ga6–O5", "group": "OH(Ga), which leaves", "length_ang": 1.939, "bond_order": 0.45, "charge": -0.82, "hydrogen_bonds_accepted": 0}, {"atoms": "Ga6–O7", "group": "OH", "length_ang": 1.832, "bond_order": 0.71, "charge": -0.93, "hydrogen_bonds_accepted": 0, "angle_from_the_leaving_atom": 109}, {"atoms": "Ga6–O8", "group": "OH", "length_ang": 1.834, "bond_order": 0.71, "charge": -0.94, "hydrogen_bonds_accepted": 0, "angle_from_the_leaving_atom": 111}, {"atoms": "Ga6–O9", "group": "OH", "length_ang": 1.877, "bond_order": 0.58, "charge": -0.85, "hydrogen_bonds_accepted": 1, "angle_from_the_leaving_atom": 97}], "highest_filled_eV": -10.924, "lowest_empty_eV": 0.273}, "etchant_with_its_waters": {"molecules": "F⁻ + 3 H₂O", "highest_filled_eV": -11.043, "imaginary_modes_counted_as_real_per_cm": ["44i"]}}, "mechanism": "binding first: the metal takes a new group, beside its waters or in place of one, and the bond breaks afterwards", "lowest_path_found": [{"point": "the reactants' complex", "molecules": "Ga₂H₈O₇ + F⁻ + 3 H₂O", "free_energy_at_25_C_kJ_per_mol": {"ωB97M-V": 0.7, "PBE0-D3(BJ)": -5.9, "r²SCAN-D4": -14.4, "LC-ωPBE-D3(BJ)": 6.1, "ωB97M-V in C-PCM": -17.3}, "energy_without_thermal_terms_by_ωB97M-V_kJ_per_mol": -93.3, "centre": "Ga6", "centre's_charge": 1.4, "centre's_neighbours": [{"atoms": "Ga6–O5", "group": "OH(Ga), which leaves", "length_ang": 1.893, "bond_order": 0.52, "charge": -0.84, "hydrogen_bonds_accepted": 0}, {"atoms": "Ga6–O7", "group": "OH", "length_ang": 1.827, "bond_order": 0.73, "charge": -0.92, "hydrogen_bonds_accepted": 0, "angle_from_the_leaving_atom": 107}, {"atoms": "Ga6–O8", "group": "OH", "length_ang": 1.84, "bond_order": 0.68, "charge": -0.9, "hydrogen_bonds_accepted": 1, "angle_from_the_leaving_atom": 108}, {"atoms": "Ga6–O9", "group": "OH₂", "length_ang": 1.923, "bond_order": 0.48, "charge": -0.74, "hydrogen_bonds_accepted": 0, "angle_from_the_leaving_atom": 105}]}, {"point": "saddle 1", "what": "Between the two ends of its descents, Ga6–F10 forms.", "unstable_mode_per_cm": "86i", "that_mode_mostly_changes": ["Ga6–F10"], "free_energy_at_25_C_kJ_per_mol": {"ωB97M-V": 19.6, "PBE0-D3(BJ)": 25.9, "r²SCAN-D4": 6.0, "LC-ωPBE-D3(BJ)": 32.6, "ωB97M-V in C-PCM": -1.2}, "energy_without_thermal_terms_by_ωB97M-V_kJ_per_mol": -83.1, "centre": "Ga6", "centre's_charge": 1.34, "centre's_neighbours": [{"atoms": "Ga6–O5", "group": "OH(Ga), which leaves", "length_ang": 1.926, "bond_order": 0.46, "charge": -0.83, "hydrogen_bonds_accepted": 0}, {"atoms": "Ga6–O7", "group": "OH", "length_ang": 1.857, "bond_order": 0.63, "charge": -0.9, "hydrogen_bonds_accepted": 1, "angle_from_the_leaving_atom": 116}, {"atoms": "Ga6–O8", "group": "OH", "length_ang": 1.847, "bond_order": 0.68, "charge": -0.95, "hydrogen_bonds_accepted": 0, "angle_from_the_leaving_atom": 109}, {"atoms": "Ga6–O9", "group": "OH", "length_ang": 1.884, "bond_order": 0.59, "charge": -0.88, "hydrogen_bonds_accepted": 1, "angle_from_the_leaving_atom": 98}, {"atoms": "Ga6–F10", "group": "F", "length_ang": 2.577, "bond_order": 0.14, "charge": -0.72, "hydrogen_bonds_accepted": 2, "angle_from_the_leaving_atom": 67}]}, {"point": "intermediate 1", "what": "an intermediate with the bond whole, and a new group other than water on the metal", "molecules": "Ga₂H₆O₆F⁻ + 4 H₂O", "free_energy_at_25_C_kJ_per_mol": {"ωB97M-V": -14.8, "PBE0-D3(BJ)": -17.3, "r²SCAN-D4": -24.0, "LC-ωPBE-D3(BJ)": -5.9, "ωB97M-V in C-PCM": -40.1}, "energy_without_thermal_terms_by_ωB97M-V_kJ_per_mol": -108.3, "centre": "Ga6", "centre's_charge": 1.41, "centre's_neighbours": [{"atoms": "Ga6–O5", "group": "OH(Ga), which leaves", "length_ang": 1.893, "bond_order": 0.51, "charge": -0.84, "hydrogen_bonds_accepted": 0}, {"atoms": "Ga6–O7", "group": "OH", "length_ang": 1.843, "bond_order": 0.66, "charge": -0.92, "hydrogen_bonds_accepted": 1, "angle_from_the_leaving_atom": 107}, {"atoms": "Ga6–O8", "group": "OH", "length_ang": 1.843, "bond_order": 0.66, "charge": -0.89, "hydrogen_bonds_accepted": 1, "angle_from_the_leaving_atom": 107}, {"atoms": "Ga6–F10", "group": "F", "length_ang": 1.832, "bond_order": 0.57, "charge": -0.64, "hydrogen_bonds_accepted": 0, "angle_from_the_leaving_atom": 106}]}, {"point": "saddle 2", "what": "Between the two ends of its descents, Ga6–O5 breaks.", "unstable_mode_per_cm": "82i", "that_mode_mostly_changes": ["O5–Ga6"], "free_energy_at_25_C_kJ_per_mol": {"ωB97M-V": 9.8, "PBE0-D3(BJ)": 9.9, "r²SCAN-D4": -1.8, "LC-ωPBE-D3(BJ)": 21.2, "ωB97M-V in C-PCM": -18.5}, "energy_without_thermal_terms_by_ωB97M-V_kJ_per_mol": -86.2, "centre": "Ga6", "centre's_charge": 1.36, "centre's_neighbours": [{"atoms": "Ga6–O5", "group": "OH(Ga), which leaves", "length_ang": 2.734, "bond_order": 0.12, "charge": -0.89, "hydrogen_bonds_accepted": 0}, {"atoms": "Ga6–O7", "group": "OH", "length_ang": 1.878, "bond_order": 0.57, "charge": -0.85, "hydrogen_bonds_accepted": 2, "angle_from_the_leaving_atom": 81}, {"atoms": "Ga6–O8", "group": "OH", "length_ang": 1.844, "bond_order": 0.68, "charge": -0.95, "hydrogen_bonds_accepted": 0, "angle_from_the_leaving_atom": 73}, {"atoms": "Ga6–O9", "group": "OH", "length_ang": 1.875, "bond_order": 0.58, "charge": -0.87, "hydrogen_bonds_accepted": 1, "angle_from_the_leaving_atom": 82}, {"atoms": "Ga6–F10", "group": "F", "length_ang": 1.86, "bond_order": 0.53, "charge": -0.67, "hydrogen_bonds_accepted": 0, "angle_from_the_leaving_atom": 174}]}, {"point": "the products' complex", "molecules": "GaH₅O₄ + GaH₃O₃F⁻ + 3 H₂O", "free_energy_at_25_C_kJ_per_mol": {"ωB97M-V": -1.6, "PBE0-D3(BJ)": -7.8, "r²SCAN-D4": -15.5, "LC-ωPBE-D3(BJ)": 6.3, "ωB97M-V in C-PCM": -25.1}, "energy_without_thermal_terms_by_ωB97M-V_kJ_per_mol": -99.0, "centre": "Ga6", "centre's_charge": 1.41, "centre's_neighbours": [{"atoms": "Ga6–O5", "group": "OH(Ga), which leaves", "length_ang": 3.669, "bond_order": 0, "charge": -0.91, "hydrogen_bonds_accepted": 1}, {"atoms": "Ga6–O7", "group": "OH", "length_ang": 1.851, "bond_order": 0.65, "charge": -0.91, "hydrogen_bonds_accepted": 1}, {"atoms": "Ga6–O8", "group": "OH", "length_ang": 1.861, "bond_order": 0.61, "charge": -0.87, "hydrogen_bonds_accepted": 2}, {"atoms": "Ga6–O9", "group": "OH", "length_ang": 1.862, "bond_order": 0.61, "charge": -0.88, "hydrogen_bonds_accepted": 1}, {"atoms": "Ga6–F10", "group": "F", "length_ang": 1.836, "bond_order": 0.56, "charge": -0.65, "hydrogen_bonds_accepted": 0}]}], "barrier": {"at_25_C_kJ_per_mol": {"ωB97M-V": 24.6, "PBE0-D3(BJ)": 31.8, "r²SCAN-D4": 22.1, "LC-ωPBE-D3(BJ)": 32.6, "ωB97M-V in C-PCM": 21.6}, "range_over_the_methods_kJ_per_mol": 11.0, "that_range_as_percent_of_ωB97M-V's_barrier": 45, "by_ωB97M-V_it_runs": "from intermediate 1 to saddle 2", "its_parts_by_ωB97M-V_kJ_per_mol": {"energy_in_a_vacuum": 13.3, "the_continuum": 8.8, "zero_point_energy": -1.1, "thermal_enthalpy": -3.1, "minus_T_times_entropy": 6.7}, "the_same_rise_by_the_structures'_B3LYP-D4_kJ_per_mol": 27.7}, "rates": [{"celsius": 25, "barrier_by_ωB97M-V_kJ_per_mol": 24.6, "log10_of_the_rate_per_second_with_1_mol_per_L_of_etchant": {"ωB97M-V": 8.5, "PBE0-D3(BJ)": 7.2, "r²SCAN-D4": 8.9, "LC-ωPBE-D3(BJ)": 7.1, "ωB97M-V in C-PCM": 9.0}}, {"celsius": 80, "barrier_by_ωB97M-V_kJ_per_mol": 34.6, "log10_of_the_rate_per_second_with_1_mol_per_L_of_etchant": {"ωB97M-V": 7.8, "PBE0-D3(BJ)": 6.8, "r²SCAN-D4": 9.4, "LC-ωPBE-D3(BJ)": 5.8, "ωB97M-V in C-PCM": 9.5}}], "ways_into_side_wells": [{"from": "the reactants' complex", "to": "an intermediate with the bond whole, and a new group other than water on the metal", "point": "saddle 3", "what": "Between the two ends of its descents, Ga6–F10 forms.", "unstable_mode_per_cm": "98i", "that_mode_mostly_changes": ["Ga6–F10"], "free_energy_at_25_C_kJ_per_mol": {"ωB97M-V": 25.7, "PBE0-D3(BJ)": 24.3, "r²SCAN-D4": 10.3, "LC-ωPBE-D3(BJ)": 32.0, "ωB97M-V in C-PCM": 2.7}, "energy_without_thermal_terms_by_ωB97M-V_kJ_per_mol": -50.0, "centre": "Ga6", "centre's_charge": 1.3, "centre's_neighbours": [{"atoms": "Ga6–O5", "group": "O(Ga), which leaves", "length_ang": 1.836, "bond_order": 0.65, "charge": -0.99, "hydrogen_bonds_accepted": 1}, {"atoms": "Ga6–O7", "group": "OH", "length_ang": 1.851, "bond_order": 0.66, "charge": -0.95, "hydrogen_bonds_accepted": 0, "angle_from_the_leaving_atom": 119}, {"atoms": "Ga6–O8", "group": "OH", "length_ang": 1.847, "bond_order": 0.69, "charge": -0.94, "hydrogen_bonds_accepted": 0, "angle_from_the_leaving_atom": 115}, {"atoms": "Ga6–O9", "group": "OH₂", "length_ang": 1.994, "bond_order": 0.4, "charge": -0.73, "hydrogen_bonds_accepted": 0, "angle_from_the_leaving_atom": 101}, {"atoms": "Ga6–F10", "group": "F", "length_ang": 2.656, "bond_order": 0.12, "charge": -0.63, "hydrogen_bonds_accepted": 1, "angle_from_the_leaving_atom": 83}]}, {"from": "intermediate 1", "to": "an intermediate with the bond whole, and a new group other than water on the metal", "point": "saddle 4", "what": "Between the two ends of its descents, H17 moves from O13 to O4, H24 moves from O5 to O12 and H26 moves from O12 to O13.", "unstable_mode_per_cm": "841i", "that_mode_mostly_changes": ["O13–H26", "O12–H26"], "free_energy_at_25_C_kJ_per_mol": {"ωB97M-V": 24.6, "PBE0-D3(BJ)": 12.1, "r²SCAN-D4": -2.4, "LC-ωPBE-D3(BJ)": 27.5, "ωB97M-V in C-PCM": 0.7}, "energy_without_thermal_terms_by_ωB97M-V_kJ_per_mol": -61.4, "centre": "Ga6", "centre's_charge": 1.37, "centre's_neighbours": [{"atoms": "Ga6–O5", "group": "O(Ga), which leaves", "length_ang": 1.849, "bond_order": 0.62, "charge": -0.97, "hydrogen_bonds_accepted": 1}, {"atoms": "Ga6–O7", "group": "OH", "length_ang": 1.856, "bond_order": 0.64, "charge": -0.92, "hydrogen_bonds_accepted": 1, "angle_from_the_leaving_atom": 110}, {"atoms": "Ga6–O8", "group": "OH", "length_ang": 1.861, "bond_order": 0.63, "charge": -0.89, "hydrogen_bonds_accepted": 1, "angle_from_the_leaving_atom": 115}, {"atoms": "Ga6–F10", "group": "F", "length_ang": 1.844, "bond_order": 0.55, "charge": -0.65, "hydrogen_bonds_accepted": 0, "angle_from_the_leaving_atom": 107}], "other_changing_bonds": [{"atoms": "O4–H17", "length_ang": 1.567, "bond_order": 0.17}, {"atoms": "O5–H24", "length_ang": 1.373, "bond_order": 0.28}, {"atoms": "O12–H24", "length_ang": 1.091, "bond_order": 0.56}, {"atoms": "O12–H26", "length_ang": 1.211, "bond_order": 0.42}, {"atoms": "O13–H17", "length_ang": 1.026, "bond_order": 0.66}, {"atoms": "O13–H26", "length_ang": 1.21, "bond_order": 0.42}]}], "net_reaction": {"about": "That bond's reaction with the neutral reagent, between separate molecules in the continuum with no explicit water, each at 1 mol/L but for water, which is pure. The form of [OH][Ga]([OH])(<-[OH2])[O][Ga]([OH])([OH])<-[OH2] that is used has OH(Ga) and OH(Ga)(Ga) in place of the named form's O(Ga)(Ga) and OH₂(Ga), since none was found that is clearly lower by ωB97M-V. Against eight measured equilibria, ωB97M-V's net reactions are 28 kJ/mol (109%) too favourable for the four in which HF replaces a borate's OH, and 6 (47%) off on average for the rest. Against the NBS tables (Wagman et al., J. Phys. Chem. Ref. Data 11, Suppl. 2, 1982), ωB97M-V in SMD hydrates a lone HF 14 kJ/mol (43%) too weakly, and a water 4 kJ/mol (16%) too strongly, which by itself makes the side with HF too high.", "smiles": "F + [OH][Ga]([OH])(<-[OH2])[O][Ga]([OH])([OH])<-[OH2] >> [OH][Ga]([OH])(<-[OH2])[F] + [OH][Ga]([OH])([OH])<-[OH2]", "free_energy_at_25_C_kJ_per_mol": {"ωB97M-V": -4.4, "PBE0-D3(BJ)": 2.7, "r²SCAN-D4": 0.9, "LC-ωPBE-D3(BJ)": -1.1, "CCSD(T)": -4.4, "ωB97M-V in C-PCM": 6.8}, "energy_without_thermal_terms_by_ωB97M-V_kJ_per_mol": 10.5}, "starts_in_the_search": 11049, "series": ["M(OH)₂(H₂O)–OM(OH)₂(H₂O), in which what changes is the element M", "Ga(OH)₂(H₂O) bound to a metal through O, in which what changes is the group that leaves", "Ga(OH)₂(H₂O)–OGa(OH)₂(H₂O) with each etchant"], "structures_ang": {"the separate cluster": ["O 1.829 2.489 -0.461", "Ga 1.471 0.730 -0.141", "O 2.714 -0.422 0.533", "O 0.746 0.030 -1.801", "O -0.100 0.501 0.913", "Ga -1.628 -0.670 0.683", "O -3.132 0.210 1.251", "O -1.444 -2.190 1.691", "O -1.469 -0.899 -1.173", "H 2.620 2.787 0.013", "H 3.601 -0.238 0.189", "H -0.212 -0.399 -1.641", "H 0.670 0.684 -2.516", "H -3.333 0.975 0.692", "H -0.655 -2.691 1.438", "H -0.054 0.915 1.790", "H -1.624 -1.813 -1.457"], "the reactants' complex": ["O 2.540 -0.381 -0.773", "Ga 1.579 1.184 -0.548", "O 2.729 2.555 -0.094", "O 0.509 1.445 -2.039", "O 0.321 0.948 0.893", "Ga -1.553 0.967 0.631", "O -2.313 1.122 2.285", "O -1.921 2.138 -0.739", "O -1.954 -0.750 -0.136", "F -0.762 -2.551 1.028", "O 0.978 -2.594 -1.037", "O -0.745 -0.947 -2.449", "O 0.854 -1.115 2.448", "H 3.287 -0.441 -0.160", "H 2.245 3.374 0.089", "H 0.491 -1.005 3.339", "H -0.324 1.880 -1.758", "H -3.280 1.147 2.239", "H -2.027 3.048 -0.421", "H -1.493 -1.530 0.383", "H -1.583 -0.816 -1.079", "H 0.384 -2.633 -0.251", "H 1.583 -1.828 -0.868", "H -0.108 -1.612 -2.088", "H -0.248 -0.088 -2.401", "H 0.225 -1.733 1.977", "H 0.585 0.216 1.531"], "saddle 1": ["O 0.106 -2.168 -1.772", "Ga 1.245 -1.206 -0.308", "O 2.309 -0.105 1.112", "O 0.324 -2.098 1.041", "O 0.500 0.444 -0.916", "Ga -1.332 0.963 -1.206", "O -2.394 1.133 0.308", "O -1.398 2.305 -2.474", "O -1.924 -0.617 -2.044", "F 0.047 2.733 0.061", "O 2.777 -1.845 -1.119", "O 0.691 1.571 2.274", "O -1.315 -0.352 2.343", "H -2.193 1.992 0.711", "H 1.722 0.556 1.618", "H -0.745 -1.024 1.888", "H -1.775 0.117 1.602", "H 0.566 -2.220 -2.625", "H -0.958 3.079 -2.090", "H 0.796 1.272 -0.465", "H -2.745 -0.955 -1.658", "H 2.738 -0.661 1.782", "H 3.570 -1.499 -0.686", "H 0.410 2.093 1.464", "H -0.052 0.938 2.425", "H -0.751 -1.635 -1.937", "H -0.218 -2.810 0.671"], "intermediate 1": ["O -1.292 -2.829 -0.510", "Ga -1.588 -1.238 0.402", "O -3.269 -0.873 1.055", "O -0.407 -1.093 1.817", "O -1.146 0.097 -0.920", "Ga 0.309 -0.119 -2.112", "O 0.994 -1.802 -1.804", "O 1.452 1.300 -1.831", "O 2.436 1.239 0.722", "F -0.391 -0.008 -3.801", "O 2.163 -1.550 0.709", "O -1.309 2.513 0.166", "O 0.079 1.478 2.245", "H -2.004 -3.023 -1.138", "H -3.932 -0.860 0.350", "H 0.496 -1.345 1.517", "H -0.009 1.719 3.178", "H 0.254 -2.361 -1.473", "H 2.157 1.342 -2.494", "H 1.661 1.425 1.295", "H 2.093 1.319 -0.204", "H 1.819 -1.681 -0.208", "H 2.359 -0.585 0.748", "H -0.810 2.264 0.986", "H -1.235 1.033 -0.570", "H -0.734 3.139 -0.301", "H -0.147 0.501 2.175"], "saddle 2": ["O 2.013 -1.933 -1.204", "Ga 1.989 -0.403 -0.167", "O 3.672 0.191 0.281", "O 1.179 -1.050 1.489", "O 0.871 0.967 -0.691", "Ga -0.866 1.922 1.192", "O -1.963 0.593 0.446", "O -0.371 3.350 0.136", "O 0.435 1.223 2.347", "F -2.046 2.735 2.379", "O -1.453 0.089 -2.123", "O -1.178 -1.985 0.846", "O -0.579 -2.536 -1.813", "H 2.582 -1.836 -1.982", "H 3.661 1.131 0.515", "H 0.304 -1.519 1.282", "H 0.884 -0.187 1.964", "H -2.885 0.739 0.704", "H 0.277 2.983 -0.488", "H 0.150 1.295 3.270", "H 0.207 0.668 -1.343", "H -1.972 0.621 -2.743", "H -1.779 0.322 -1.210", "H -1.538 -1.066 0.733", "H -1.034 -2.295 -0.081", "H -0.943 -1.664 -2.078", "H 0.384 -2.356 -1.662"], "the products' complex": ["O 2.074 -1.877 -1.310", "Ga 2.026 -0.345 -0.268", "O 3.613 0.176 0.519", "O 1.027 -0.835 1.325", "O 1.158 0.913 -1.292", "Ga -1.284 1.874 1.272", "O -0.252 2.857 0.092", "O -2.249 0.490 0.487", "O -0.120 1.128 2.521", "F -2.487 2.974 2.117", "O -1.308 0.108 -2.111", "O -1.221 -2.026 0.777", "O -0.537 -2.546 -1.854", "H 2.612 -2.576 -0.909", "H 4.170 0.666 -0.103", "H 0.199 -1.388 1.123", "H 0.659 -0.034 1.845", "H -0.792 3.292 -0.585", "H -3.204 0.590 0.622", "H 0.493 1.786 2.881", "H 0.770 1.650 -0.765", "H -1.762 0.243 -1.247", "H -0.379 0.397 -1.909", "H -1.691 -1.158 0.683", "H -1.060 -2.324 -0.152", "H -0.881 -1.644 -2.066", "H 0.427 -2.388 -1.693"], "saddle 3": ["O 0.328 -2.547 0.992", "Ga 1.466 -1.074 0.946", "O 3.142 -1.622 0.402", "O 1.576 -0.334 2.734", "O 0.730 0.324 0.034", "Ga -0.919 0.995 0.481", "O -1.907 0.162 1.807", "O -1.146 2.803 0.180", "O -2.033 0.298 -1.019", "F 0.312 1.647 2.743", "O 1.511 0.944 -2.373", "O -1.644 -2.314 -0.822", "O -1.010 1.125 -3.317", "H -1.513 0.414 2.656", "H 3.762 -0.880 0.357", "H 1.288 -0.936 3.437", "H 0.943 0.665 2.787", "H 0.809 -3.384 0.913", "H -0.653 3.319 0.835", "H -1.698 0.608 -1.914", "H -1.945 -0.704 -1.006", "H 1.251 0.712 -1.424", "H 1.980 1.790 -2.310", "H -0.920 -2.429 -0.142", "H -2.415 -2.769 -0.451", "H -0.051 1.135 -3.045", "H -1.241 2.052 -3.480"], "saddle 4": ["O -1.004 -2.715 -1.277", "Ga -1.625 -1.186 -0.393", "O -3.467 -1.006 -0.284", "O -1.075 -1.163 1.401", "O -0.860 0.232 -1.340", "Ga 0.914 0.106 -1.845", "O 1.576 -1.582 -1.448", "O 2.043 1.354 -1.051", "O 1.967 1.194 1.589", "F 0.984 0.407 -3.663", "O 1.747 -1.618 1.308", "O -1.352 2.294 -0.094", "O -0.665 1.319 2.008", "H -1.184 -3.520 -0.770", "H -3.867 -0.910 -1.160", "H -0.136 -1.449 1.447", "H -0.877 0.330 1.836", "H 0.807 -2.194 -1.467", "H 1.879 2.251 -1.380", "H 2.653 1.740 2.000", "H 2.045 1.329 0.597", "H 1.757 -1.628 0.317", "H 1.928 -0.682 1.531", "H -1.166 1.413 -0.710", "H -2.308 2.461 -0.105", "H -1.043 1.864 0.996", "H 0.331 1.360 1.959"]}, "run_times": ["search by a learned potential (OrbMol-v2) plus a model of solvation (27 atoms): 671 s on 32 vCPUs (AMD EPYC).", "convergence of saddles, with the descents to their ends, by B3LYP-D4 in C-PCM water, in PySCF, 5 runs (27 atoms): 296 to 792 s each on 16 vCPUs (AMD EPYC).", "relaxation of the lowest candidates by B3LYP-D4 in C-PCM water, in PySCF, 3 runs (27 atoms): 424 to 585 s each on 16 vCPUs (AMD EPYC, Intel Xeon).", "search by a learned potential (OrbMol-v2) plus a model of solvation, 7 runs (10 to 27 atoms): 89 to 2,296 s each on 16 vCPUs (AMD EPYC, Intel Xeon).", "vibrations by B3LYP-D4 in C-PCM water, in PySCF, 8 runs (27 atoms): 587 to 923 s each on 32 vCPUs (AMD EPYC).", "def2-TZVPD single points in PySCF, in four functionals in SMD water, and in ωB97M-V also in C-PCM and a vacuum, 8 runs (27 atoms): 616 to 860 s each on 8 vCPUs (AMD EPYC, Intel Xeon).", "relaxation of the lowest candidates by B3LYP-D4 in C-PCM water, in PySCF, 2 runs (17 atoms): 190 to 328 s each on 8 vCPUs (Intel Xeon).", "vibrations by B3LYP-D4 in C-PCM water, in PySCF, 2 runs (17 atoms): 333 to 353 s each on 16 vCPUs (AMD EPYC, Intel Xeon).", "def2-TZVPD single points in PySCF, in four functionals in SMD water, and in ωB97M-V also in C-PCM and a vacuum, 6 runs (2 to 17 atoms): 11 to 477 s each on 4 vCPUs (AMD EPYC, Intel Xeon).", "relaxation of the lowest candidates by B3LYP-D4 in C-PCM water, in PySCF, 4 runs (2 to 10 atoms): 12 to 149 s each on 4 vCPUs (AMD EPYC, Intel Xeon).", "vibrations by B3LYP-D4 in C-PCM water, in PySCF, 4 runs (2 to 10 atoms): 7 to 166 s each on 4 vCPUs (AMD EPYC, Intel Xeon).", "search by a learned potential (OrbMol-v2) plus a model of solvation, 3 runs (2 to 10 atoms): 11 to 220 s each on 4 vCPUs (AMD EPYC)."]}